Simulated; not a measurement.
{"formula": "Hf3Rh2Al3", "space_group": "P-62m", "property": "Bader charges", "method": {"name": "r²SCAN, with Bader's analysis of the density", "program": "our DFT code", "known_error": "In our tests on over 100 crystals, our DFT code's and VASP's mean charges of an element differed by 0.01 e in the median, and by about 0.3 e at most, in perchlorates, where our DFT code's match a calculation with all the electrons."}, "notes": ["A Bader charge is not an oxidation state: in a salt it's usually smaller, and in an alloy it also counts how the atoms share the space.", "Our own script averages the atoms' charges, and gives any maximum of the density on a bond between two like atoms of a non-metal or metalloid to those atoms.", "Electrons between the atoms, as in an electride, count as an atom's unless the density has a maximum there.", "The values leave out spin–orbit coupling."], "values": {"mean_charges_e": {"Hf": 1.51, "Rh": -2.14, "Al": -0.08}, "mean_basin_volumes_Å3": {"Hf": 14.3, "Rh": 22.9, "Al": 18.3}}, "structure": {"cell": {"a": 7.121, "c": 3.27}, "sites": [["Hf", "3f", 0.4179, 0, 0], ["Rh", "2d", "1/3", "2/3", 0.5], ["Al", "3g", 0.7711, 0, 0.5]], "relaxed_in": "r²SCAN", "starting_structure": "a calculated one from the Alexandria database"}, "ground_state": {"method": "r²SCAN", "program": "our DFT code", "energy_above_hull_meV_per_atom": 106, "magnetic_order": "none"}, "run_times": {"this_property": ["Our DFT code, r²SCAN single point with Bader charges (8 atoms, 735 k-points): 51 s on 4 vCPUs (Intel Xeon)."]}}